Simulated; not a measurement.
{"formula": "CaB4S7", "space_group": "Pmn2_1", "property": "point defect", "of": {"defect": "Li on Ca's site"}, "method": {"name": "DD-RSH-CAM supercell at one k-point, with the atoms held where r²SCAN left them after a search in PBEsol, and corrected for its size", "program": "VASP 6.6.1, with our DFT code for the band gap and the permittivities, and pydefect 0.10.1 for the correction", "known_error": "Four deep acceptors' levels were 0.4 to 1.2 eV deeper than measured."}, "notes": ["Charges from +3 to −1 were calculated, in a supercell of 96 atoms whose images lie 10.9 Å apart. There, at one mean-value k-point, away from Γ, VASP relaxed 17 defect structures with PBEsol, and then, with r²SCAN, the best at each charge that the defect held. A relaxation stops, often at its first step in the second functional, once it is predicted to gain under 4 meV more in the first or 8 meV in the second, and that gain is counted. One that runs out of steps may have up to 50 meV left. The size correction (after Kumagai and Oba) uses a static permittivity of 11.1 to 17.9 by axis.", "VASP then ran DD-RSH-CAM on four of the defect's structures and on the perfect cell, with the atoms held. Those are the states that were stable in r²SCAN or might become so, and the hybrid hasn't tested any other charge. The valence-band top is the perfect cell's highest level, moved by r²SCAN's step from its k-point to the true top, and the gap of 4.2 eV is DD-RSH-CAM's by our DFT code. DD-RSH-CAM's share of exact exchange falls from 100% at short range to 17% at long range, which is the inverse of the crystal's electronic permittivity, and is half way between at 0.4 Å.", "Each charge's spin was chosen at a k-point that splits degenerate levels, and in PBEsol unless another came close there, so a higher one may be the true one. Only the nearest neighbours are listed, so longer bonds may be left out.", "The remaining notes are on the crystal's structure and ground state.", "The gap in r²SCAN is typically 20 to 30% too narrow, by our tests."], "caution": "Some of these results are doubtful; see the notes after them.", "values": {"host_band_gap_eV": 4.18, "stable_charges": [1, 0, -1], "further_charges_may_be_stable": true, "transition_levels": [{"charges": "+1/0", "above_valence_band_eV": 0.23, "below_conduction_band_eV": 3.95}, {"charges": "0/-1", "above_valence_band_eV": 0.64, "below_conduction_band_eV": 3.54}]}, "structure": {"cell": {"a": 13.165, "b": 5.469, "c": 5.27}, "sites": [["Ca", "2a", 0, 0.1569, 0], ["B", "4b", 0.1228, 0.6694, 0.3721], ["B", "4b", 0.2475, 0.1744, 0.389], ["S", "2a", 0, 0.8238, 0.4878], ["S", "4b", 0.1232, 0.3328, 0.4668], ["S", "4b", 0.1255, 0.7124, 1.0106], ["S", "4b", 0.2402, 0.8385, 0.5111]], "relaxed_in": "r²SCAN", "starting_structure": "a calculated one from the Alexandria database"}, "ground_state": {"method": "r²SCAN", "program": "our DFT code", "energy_above_hull_meV_per_atom": 43, "magnetic_order": "none"}, "notes_on_the_results": {"notes": ["As the Fermi level rises through the gap, the defect's charge goes from +1 to 0, then −1. (+1/0) lies 0.23 eV above the valence-band top and 3.95 eV below the conduction-band bottom. (0/−1) lies 0.64 eV above the valence-band top and 3.54 eV below the conduction-band bottom.", "Counting from the valence-band top, the study from r²SCAN's energies, in HSE06's gap of 3.8 eV, has (0/−1) at 0.59 eV. That puts (0/−1) 3.19 eV below HSE06's conduction-band bottom. That study's energy at a charge of 0 isn't plain r²SCAN's, whose self-interaction tends to spread a carrier. The trapped hole's energy is taken from its orbital, as calculated in the same structure without that carrier.", "At a charge of −1, it has 7 S at 2.48 to 3.50 Å, where Ca had 12 S at 2.94 to 3.46 Å (of which 5 S are now 3.76 to 4.11 Å away), and lies 0.8 Å off the site. At a charge of 0, with one unpaired electron and 62% of the atoms' spin on one S, it has 7 S at 2.45 to 3.51 Å, where Ca had 12 S at 2.94 to 3.46 Å (of which 5 S are now 3.75 to 4.17 Å away), and lies 0.9 Å off the site. At a charge of +1, with two unpaired electrons and 50% of the atoms' spin on two S, it has 5 S at 2.51 to 2.62 Å, where Ca had 12 S at 2.94 to 3.46 Å (of which 8 S are now 3.70 to 4.84 Å away), and lies 1.8 Å off the site.", "With self-interaction taken out, the study in r²SCAN traps a hole 0.59 eV from the valence-band top, at a charge of 0. Methods can differ by half an eV or more on such a carrier, even on one structure.", "No starting structure put a second hole into the first one's distortion, so a state with two may lie lower than any here, which would deepen its level or add one.", "In the study in r²SCAN, the last hole at a charge of +1 is bound hardly more deeply, if at all, than one that traps itself in the perfect crystal, which gains 0.28 eV with its self-interaction avoided. So it may belong or pass to the host, and that charge may not be stable."]}, "run_times": {"this_property": ["Our DFT code, r²SCAN DFPT permittivity and Born charges with their ground state (24 atoms, 36 k-points, further k-points of its own for the field's response): 22 s on 16 vCPUs (AMD EPYC).", "Our DFT code, RPA@r²SCAN dielectric matrix at one q-point with its ground state (24 atoms, 2 k-points, 1,583 empty bands, 150 eV screening cutoff): 76 s on 16 vCPUs (Intel Xeon).", "Our DFT code, DD-RSH-CAM single point (24 atoms, 18 k-points): 68 s on 16 vCPUs (Intel Xeon).", "Our DFT code, DD-RSH-CAM's screened stand-in single point with band energies (24 atoms, 18 k-points, bands at 6 k-points): 3.0 min on 16 vCPUs (Intel Xeon).", "Our DFT code, r²SCAN single point (24 atoms, 36 k-points): 22 s on 4 vCPUs (Intel Xeon).", "Our DFT code, HSE06 single point with band energies (24 atoms, 18 k-points, bands at 6 k-points): 99 s on 16 vCPUs (AMD EPYC).", "Our DFT code, r²SCAN single point with band energies (24 atoms, 64 k-points, bands at 4 k-points): 52 s on 4 vCPUs (Intel Xeon).", "Our DFT code, r²SCAN DFPT Γ-point phonons, permittivity and Born charges with their ground state (24 atoms, 36 k-points, further k-points of its own for the field's response): 71 s on 16 vCPUs (AMD EPYC).", "Our DFT code, r²SCAN DFPT Γ-point phonons with their ground state (24 atoms, 100 k-points): 90 s on 16 vCPUs (AMD EPYC).", "pydefect, finite-size charge corrections, 28 runs: 3 to 8 s each on 4 vCPUs (AMD EPYC), summing to 1.8 min.", "Its runs, timed or not, include those on the perfect crystal, and the semilocal search for the defect's structures."]}}